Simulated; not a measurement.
{"formula": "LaAuIn2", "space_group": "Cmcm", "property": "Mössbauer parameters", "of": {"nucleus": "197Au"}, "method": {"name": "r²SCAN", "program": "dft", "known_error": "Those of linear gold(I) were 11 to 38% too small, and those of square-planar gold(III) up to 1.9 mm/s off, most of all where the measured one is near zero."}, "notes": ["Spin–orbit coupling is left out, which can move the gradients at and beside Au and In. In our tests it moved some heavy elements' by next to nothing, and Bi's in Bi₂Se₃ by over half.", "The line was fitted to shifts from −1.47 to +2.45 mm/s, so one outside that range may be further off."], "structure": {"cell": {"a": 4.793, "b": 11.162, "c": 7.385}, "sites": [["La", "4c", 0, 0.0854, 0.25], ["Au", "4c", 0, 0.7964, 0.25], ["In", "8f", 0, 0.3698, 0.0498]], "relaxed_in": "r²SCAN", "starting_structure": "a calculated one from the Alexandria database"}, "values": {"sites": {"Au": {"isomer_shift_mm_per_s": null, "quadrupole_splitting_mm_per_s": 0.7, "Vzz_1e21_V_per_m2": 6.4, "asymmetry": 0.43, "Vzz_axis": "along c"}}}, "ground_state": {"method": "r²SCAN", "program": "dft", "energy_above_hull_meV_per_atom": 19, "magnetic_order": "none"}, "notes_on_the_results": {"notes": ["The parameters are for atoms at rest. Velocities are for the γ ray of 77.3 keV. The splitting has the sign of eQVzz, for the ground level's tabulated quadrupole moment Q of +547 mb (Stone, IAEA, INDC(NDS)-0833, 2021).", "At Au the isomer shift comes out as +2.95 mm/s.", "By Löwdin's projections in the DFT code, Au's d orbitals hold 9.57 electrons, and dxy + dx²−y² − (dxz + dyz)/2 − dz² is 0.00, with z along the axis of Vzz. These counts move charge from anions to cations, so they compare only between sites with like neighbours, and to about 0.03 electron. A positive imbalance makes Vzz more positive, but uneven p orbitals, which aren't counted, often outweigh it.", "The isomer shift is against a source in Pt, from the density at the nucleus by a straight line that is fitted to the measured shifts of 12 sites. It misses those by nearly a fifth of their range, so the shift isn't given as a value."]}, "run_times": {"this_property": ["r²SCAN single point with electric field gradients (8 atoms, 2,160 k-points): 97 s on 4 vCPUs (Intel Xeon).", "r²SCAN single point with electric field gradients on a coarser k-mesh as a check (8 atoms, 960 k-points): 2.2 min on 4 vCPUs (Intel Xeon).", "r²SCAN single point (8 atoms, 540 k-points): 44 s on 4 vCPUs (Intel Xeon).", "Together these used 18 vCPU-minutes."]}}